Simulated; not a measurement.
{"formula": "BiSbTe3", "space_group": "P2/m", "property": "a dopant's or impurity's charge states, levels and formation energy", "of": {"defect": "Ce on Sb's site"}, "series": ["Guests on Sb's site in BiSbTe3 (P2/m)", "Ce on Sb's site in different crystals"], "results": {"r²SCAN+rVV10": {"method": {"name": "r²SCAN+rVV10 supercell at one k-point, searched from several starting structures in PBEsol, corrected for its size, and set against HSE06's band edges, with the energies of the states that are stable or nearly so from a larger supercell of 100 atoms at four k-points", "program": "VASP 6.6.1 for the supercells and the alignment of the band edges, and our DFT code for the host's permittivities, gap in HSE06 and competing phases, with our own scripts for the search, the relaxations and the size correction", "known_error": "Levels of a 4f shell weren't checked against measurement. In r²SCAN, Eu's lay 1.1 and 2.9 eV nearer the valence band, in two crystals, than an empirical model of spectra puts them. For impurities of all sorts it missed our pass mark in Ge, since it lacked over a fifth of the levels and it often mistook the change from one guest to another: 29 levels were 24% of the gap off on average, and mostly too high. The tests of the method as it's run here weren't blind: the calculation, and our rules for which values count, were refined after results on those cases had been seen, though nothing was fitted to them. Formation energies were checked only for 8 interstitial 3d metals in Si, and were 0.43 eV (16%) from measured ones on average, and mostly too low.", "formation_energies": "They are VASP's, all lowered by 0.05 eV, which is our DFT code's difference from it on single points at a charge of 0, each with its own elements. That is because VASP's PAW files here are lighter."}, "values": {"host_band_gap_in_HSE06_eV": 0.6, "stable_charges": [0], "further_charges_may_be_stable": true, "transition_levels": [], "formation_energy_with_fermi_level_at_valence_band_top_eV": {"+1": 0.81, "0": 0.61, "-1": 2.06}, "formation_energy_with_fermi_level_in_mid_gap_eV": 0.61, "growth_for_these_energies": {"favours_the_defect": "most", "chemical_potentials_from_elements_at_0_K_eV": {"Ce": -4.15, "Sb": 0.0}, "in_equilibrium_with": ["elemental Sb", "solid Sb₂Te₃ from the Materials Project", "solid Ce₁₀Te₁₉ from the Materials Project"]}, "unpaired_electrons": {"0": 1}}, "bader_charges": {"method": "Bader's partition of r²SCAN+rVV10's density in our DFT code, on VASP's structures and spins, in units of e. They are usually much smaller than formal charges.", "by_the_cell's_charge": {"0": {"guest": 1.65, "atom_that_it_replaces": 0.6, "nearest_neighbours": [{"element": "Te", "count": 6, "mean_charge": -0.66, "in_the_perfect_crystal": -0.48}]}}}, "second_code": {"method": "Our DFT code repeated the stable states in r²SCAN+rVV10 as single points on VASP's structures and spins, with its own PAW files and its own energies of the elements. It then searched each for a lower electronic state, with the spin free and the atoms held. The structures, the band edges, any change in a larger supercell and any hydrogen-like estimate are taken from the first calculation, so those aren't checked.", "formation_energy_from_the_elements_in_mid_gap": {"VASP_eV": -3.5, "dft_eV": -3.54, "difference_as_percent": -1.4}, "search_by_charge": {"0": "It found no state more than 0.05 eV lower."}}}, "HSE06": {"method": {"name": "HSE06 supercell at one k-point, with the atoms relaxed from where r²SCAN+rVV10 left them after a search in PBEsol, and corrected for its size, with r²SCAN+rVV10's changes of energy in a larger supercell of 100 atoms at four k-points", "program": "Our DFT code, after the semilocal runs in VASP 6.6.1, with our own scripts for the search, the relaxations and the size correction", "known_error": "Levels of a 4f shell weren't checked against measurement. In r²SCAN, Eu's lay 1.1 and 2.9 eV nearer the valence band, in two crystals, than an empirical model of spectra puts them. For impurities of all sorts it missed our pass mark in Ge, since it lacked over a fifth of the levels and it often mistook the change from one guest to another: 30 levels were 24% of the gap off on average, and mostly too high. The tests of the method as it's run here weren't blind: the calculation, and our rules for which values count, were refined after results on those cases had been seen, though nothing was fitted to them."}, "values": {"host_band_gap_eV": 0.63, "stable_charges": [0], "transition_levels": []}}, "DD-RSH-CAM": {"method": {"name": "DD-RSH-CAM supercell at one k-point, with the atoms relaxed from where r²SCAN+rVV10 left them after a search in PBEsol, and corrected for its size, with r²SCAN+rVV10's changes of energy in a larger supercell of 100 atoms at four k-points", "program": "Our DFT code, after the semilocal runs in VASP 6.6.1, with our own scripts for the search, the relaxations and the size correction", "known_error": "Levels of a 4f shell weren't checked against measurement. In r²SCAN, Eu's lay 1.1 and 2.9 eV nearer the valence band, in two crystals, than an empirical model of spectra puts them. For impurities of all sorts it missed our pass mark in Ge, since it lacked over a fifth of the levels and it often mistook the change from one guest to another: 30 levels were 23% of the gap off on average, and mostly too high. The tests of the method as it's run here weren't blind: the calculation, and our rules for which values count, were refined after results on those cases had been seen, though nothing was fitted to them."}, "values": {"host_band_gap_eV": 0.47, "stable_charges": [0], "transition_levels": []}}}, "agreement": "The functionals r²SCAN+rVV10, HSE06 and DD-RSH-CAM agree that this defect stays neutral, with no donor or acceptor level. Further charges may be stable in r²SCAN+rVV10. These results aren't independent: the hybrids start from r²SCAN+rVV10's structures and spins, or from each other's, and try no other charge, and r²SCAN+rVV10 takes HSE06's band edges.", "formation_energy_from_the_elements_in_mid_gap": {"about": "The guest comes from its element at 0 K, and any atom that it replaces returns to its own, so no compound limits their chemical potentials. The Fermi level is in the middle of HSE06's gap, and each method has its own lowest charge there. The elements have r²SCAN's structures and magnetic orders in each method, but for weak moments and moves worth under 0.05 eV, and any change that r²SCAN found in a larger supercell is added in each. Unless it's noted otherwise, the r²SCAN and rev-vdW-DF2 values are VASP's, shifted by our DFT code's difference from it on single points in r²SCAN. The HSE06 value comes from the same code and supercells as its levels, with no dispersion forces. The rev-vdW-DF2 value comes from single points in VASP on r²SCAN's structures and spins, at each charge within 0.5 eV of the lowest in r²SCAN. HSE06's and rev-vdW-DF2's formation energies haven't been checked against measurements. HSE06's value rests on elemental Ce, and a hybrid is poorly suited to a metal with partly filled d bands.", "r²SCAN+rVV10": {"program": "VASP, shifted towards our DFT code", "charge": 0, "energy_eV": -3.54}, "HSE06": {"program": "our DFT code", "charge": 0, "energy_eV": -4.47, "by_charge_with_fermi_level_at_valence_band_top_eV": {"0": -4.47}}, "rev-vdW-DF2": {"program": "VASP, shifted towards our DFT code", "charge": 0, "energy_eV": -2.59}, "agreement": {"on_the_sign": "they agree", "spread_eV": 1.88, "spread_as_percent_of_the_mean_size": 53}}, "explaining_quantities": {"about": "These are for the first supercell, and the charges that came out stable, except those whose energy is only an estimate. Each functional relaxes from the last one's structure, and stops once it's predicted to gain under 8 meV more (16 in r²SCAN, after its first step), so distances may be a few hundredths of an Å off its own minimum, or still the last one's. One k-point can split bonds that should be equal, by as much as 6% for a soft centre in a narrow gap, and so a splitting of that size doesn't show a real distortion. A guest's move off its site may be false too. Orbitals are Kohn–Sham ones at the supercell's one k-point, which misses the band edges, and count from that functional's own valence-band top with no correction for the cell's charge, so they aren't transition levels. The nearest atoms needn't all be bonded.", "host_band_edges_on_r²SCAN+rVV10's_structure_with_the_mean_potentials_aligned": {"r²SCAN+rVV10": {"valence_band_top_eV": 0.0, "conduction_band_bottom_eV": 0.44}, "HSE06": {"valence_band_top_eV": -0.16, "conduction_band_bottom_eV": 0.44}}, "host_static_permittivity_in_r²SCAN_principal_values": [27.1, 157.0, 159.9], "r²SCAN+rVV10": {"moments_and_shares": "within VASP's atomic spheres", "nearest_atoms_of_the_replaced_atom_Å": {"Te": [2.98, 3.01, 3.02, 3.19, 3.2, 3.22]}, "by_charge": {"0": {"nearest_atoms_Å": {"Te": [3.17, 3.18, 3.18, 3.18, 3.19, 3.2]}, "guest_off_its_site_Å": 0.06, "largest_move_of_a_host_atom_Å": 0.18, "the_cell's_moment_μB": 1, "moment_on_the_guest_μB": 1.03, "highest_filled_orbital": {"eV": 0.04, "percent_on_the_guest": 100}, "lowest_empty_orbital": {"eV": 0.71, "percent_on_the_guest": 3}}}}, "HSE06": {"moments_and_shares": "Hirshfeld's and Voronoi's, in our DFT code", "nearest_atoms_of_the_replaced_atom_Å": {"Te": [2.96, 2.99, 3.0, 3.18, 3.2, 3.21]}, "by_charge": {"0": {"nearest_atoms_Å": {"Te": [3.18, 3.18, 3.18, 3.18, 3.19, 3.19]}, "guest_off_its_site_Å": 0.05, "largest_move_of_a_host_atom_Å": 0.21, "the_cell's_moment_μB": 1, "moment_on_the_guest_μB": 1.03, "highest_filled_orbital": {"eV": -0.22, "percent_on_the_guest": 1}, "lowest_empty_orbital": {"eV": 0.98, "percent_on_the_guest": 1}}}}, "DD-RSH-CAM": {"moments_and_shares": "Hirshfeld's and Voronoi's, in our DFT code", "nearest_atoms_of_the_replaced_atom_Å": {"Te": [2.97, 3.0, 3.01, 3.19, 3.2, 3.22]}, "by_charge": {"0": {"nearest_atoms_Å": {"Te": [3.2, 3.2, 3.2, 3.2, 3.22, 3.22]}, "guest_off_its_site_Å": 0.05, "largest_move_of_a_host_atom_Å": 0.22, "the_cell's_moment_μB": 1, "moment_on_the_guest_μB": 1.02, "highest_filled_orbital": {"eV": -0.25, "percent_on_the_guest": 2}, "lowest_empty_orbital": {"eV": 0.79, "percent_on_the_guest": 0}}}}}, "structure": {"host": {"relaxed_in": "r²SCAN+rVV10", "relaxed_by": "our DFT code", "cell": {"a": 7.526, "b": 4.339, "c": 10.692, "beta": 103.61}, "sites": [["Bi", "2m", 0.3967, 0, 0.1951], ["Sb", "2n", 0.1013, 0.5, 0.8084], ["Te", "1a", 0, 0, 0], ["Te", "1e", 0.5, 0.5, 0], ["Te", "2m", 0.2064, 0, 0.646], ["Te", "2n", 0.2771, 0.5, 0.3604]], "starting_structure": "an ordered model of a disordered alloy, made by putting other elements into a structure from the Materials Project or the Crystallography Open Database and relaxing it with the learned potential PET-OMat"}, "defect_in_r²SCAN+rVV10": {"supercell_vectors_Å": [[-7.526, 8.678, 0.004], [5.016, 4.339, 10.388], [2.51, 8.678, -10.393]], "the_16_nearest_atoms_from_the_guest_by_charge_Å": {"0": [["Te", 1.19, -2.3, -1.84], ["Te", 1.23, 2.34, -1.78], ["Te", -1.28, -2.18, 1.93], ["Te", -1.25, 2.19, 1.94], ["Te", -2.59, -0.01, -1.86], ["Te", 2.55, 0.03, 1.94], ["Bi", -3.77, 2.15, -0.11], ["Bi", 3.76, 2.18, -0.12], ["Bi", 3.75, -2.21, -0.14], ["Bi", -3.78, -2.17, -0.13], ["Sb", -0.01, -4.36, -0.1], ["Sb", 0.01, 4.37, -0.04], ["Sb", -2.5, 0.01, 3.95], ["Bi", 1.25, -2.15, 3.98], ["Bi", 1.24, 2.2, 4.0], ["Te", 2.46, 0.02, -4.68]]}}}, "notes": {"on all the methods": ["Charges from +1 to −1 were calculated, in a supercell of 50 atoms whose images lie 11.5 Å apart. There, at one mean-value k-point, away from Γ, VASP relaxed 25 defect structures with PBEsol, and then, with r²SCAN+rVV10, the best at each charge that the defect held. A relaxation stops, often at its first step in the second functional, once it is predicted to gain under 4 meV more in the first or 8 meV in the second (16 after its first step), and that gain is counted. One that runs out of steps may have up to 50 meV left. The size correction (after Kumagai and Oba) uses a static permittivity of 27 to 160 by axis. Across a direct gap of only 0.47 eV that permittivity may be too large, and so the correction too small. It may also be unconverged. Of the structures in PBEsol, 8 began from random distortions, at charges of +1 and 0. Where PBEsol left other forms near the best there, the lowest few were relaxed in r²SCAN+rVV10 too. That stage found no clearly lower state that is counted.", "Only the nearest neighbours are listed, so longer bonds may be left out.", "Every value leaves out spin–orbit coupling, which in r²SCAN+rVV10 narrows the host's gap by 0.35 eV (78%).", "The host was relaxed with its symmetry kept. On a coarser k-mesh that both codes took, VASP's gap with the supercell's PAW files differs from our DFT code's in HSE06 by −0.069 eV (−11.4%), and in DD-RSH-CAM by −0.055 eV (−11.9%). The conduction-band bottom is set by our DFT code's gap, so depths below it from VASP's cells would change by as much against VASP's own.", "DD-RSH-CAM's share of exact exchange comes from the electronic permittivity in r²SCAN, and wasn't made self-consistent. Fitted to the screening in the random-phase approximation on r²SCAN's bands, its inverse range is 1.17 Å⁻¹.", "Spin–orbit coupling closes the host's gap in r²SCAN, or nearly does, and may invert its bands, so that gap's change may understate how far the edges move.", "The search can still miss a lower structure. In 91 settled defects of a random sample, twelve further random starting structures at each charge that they held lowered the least energy at some Fermi level by over 0.1 eV in 11, in r²SCAN's first supercell. The median of those falls was 0.4 eV (17% of the gap), and the largest 1.9 eV. Counting unstable charges too, 27 of 424 states fell by over 0.1 eV. This record's values include no such further random structures.", "To scale any error here, 0.1 eV is 17% of this crystal's gap in HSE06. The tests and other runs of ours that the methods' notes cite mostly used earlier builds of the programs."], "on r²SCAN+rVV10": ["Aligned by the mean electrostatic potential, HSE06's valence-band top lies 0.16 eV below r²SCAN+rVV10's, and its conduction-band bottom 0.01 eV above r²SCAN+rVV10's, whose gap is 0.44 eV with the supercell's settings. Unless it is said below, a deep level stays put while those edges move, so its depth changes by that edge's shift.", "With r²SCAN+rVV10, VASP also relaxed the states that are stable or nearly so in a larger supercell, of 100 atoms whose images lie 15.1 Å apart, and corrected them likewise. That changed their energies by +0.11 eV at +1 and +0.08 eV at 0. In that cell they and the perfect crystal were last relaxed with four k-points in place of one, which by itself changed their energies by up to 0.02 eV. The results include those changes, while the structures are the first cell's. Any other charge takes the change of the nearest one that was repeated. Counting from the valence-band top, the first cell alone gave no level in the gap.", "The defect is neutral at every Fermi level, with no level in the gap. No positive state was found to be stable in the gap (though the crossing (+1/0) lies only 0.20 eV inside the valence band).", "At a charge of 0, with one unpaired electron and 95% of the atoms' spin on one Ce, it has 6 Te at 3.17 to 3.20 Å, where Sb had 6 Te at 2.99 to 3.21 Å.", "These energies put the crystal 2 meV per atom above its competing phases of other formulas, which is within the functional's error, so it is taken as level with them, which narrows the chemical potentials' range or fixes them.", "Where Ce has a partly filled d or f shell, its levels are less sure, since r²SCAN misplaces such a shell. At a charge of −1 a state with two unpaired electrons lay lowest in PBEsol, but had some of its charge in a band. So the one that was kept, with no unpaired electrons, may be an excited state, and that charge more stable than it seems. Spin–orbit coupling is left out, though it is strong in the f shell of Ce. No sure result came of the search for a distortion that traps an electron at a charge of +1, so a lower state at a charge of 0 may have been missed.", "These further numbers aren't settled. At a charge of 0 the search for a trapped electron found one that is bound by 0.52 eV, but its level reached the gap's other edge, where this method can't follow it. The distortion that traps the electron costs 0.05 eV, so that its light would peak at 0.03 eV.", "The chemical potentials rest on energies at 0 K in r²SCAN+rVV10, by our DFT code, of the elements, the host and any competing phases, each relaxed within its symmetry and searched for lower magnetic states in small cells. Those phases were picked from lists of known and predicted crystals by earlier calculations and learned potentials' estimates, so one may have been missed. Unmeasured cells that seem to be only the host with a little of the guest weren't counted."], "on HSE06": ["Our DFT code then relaxed the perfect cell and four of the defect's structures in HSE06, on the same lattice but without dispersion forces. The perfect cell's atoms moved by up to 0.05 Å, which gained 0.05 eV, and the defect's structures were given the same moves beforehand. The valence-band top and the gap of 0.63 eV are HSE06's by our DFT code for the crystal's own cell, whose atoms were relaxed likewise, but on a k-mesh and with its symmetry kept. That widened the gap by 0.03 eV.", "At each structure's end our DFT code searched for a lower electronic state, with the net spin free. The atoms were held in that search, so it can miss a state that is lower only once they have moved. At a charge of +1 it found a state 0.51 eV lower, with a net moment of 2.0 μB, which isn't counted, since a carrier is in a band or a wide orbital there, which gains too much by exchange with itself in so small a cell. At a charge of −1 it found a state 1.33 eV lower, with a net moment of 2.0 μB, which isn't counted, since a carrier is in a band or a wide orbital there, which gains too much by exchange with itself in so small a cell.", "With r²SCAN+rVV10, VASP also relaxed the states that are stable or nearly so in a larger supercell, of 100 atoms whose images lie 15.1 Å apart, and corrected them likewise. That changed their energies by +0.11 eV at +1 and +0.08 eV at 0. In that cell they and the perfect crystal were last relaxed with four k-points in place of one, which by itself changed their energies by up to 0.02 eV. HSE06 wasn't run in that cell, and its energies at those charges are given the same changes. Any other charge takes the change of the nearest one that was repeated.", "The defect is neutral at every Fermi level, with no level found in the gap. No positive state was found to be stable in the gap. No negative state was found to be stable in the gap.", "Counting from the valence-band top, the study from r²SCAN+rVV10's energies, in HSE06's gap of 0.60 eV on r²SCAN's structure, has no level in the gap.", "At a charge of 0, with one unpaired electron and 97% of the atoms' spin on one Ce, it has 6 Te at 3.18 Å, where Sb had 6 Te at 2.96 to 3.20 Å.", "The defect's own relaxation in HSE06 gained 0.02 eV at +1, 0.01 eV at 0 and 0.04 eV at −1.", "Where Ce has a partly filled d or f shell, its levels are less sure, since its starting structures and spins come from semilocal functionals, and a hybrid too can misplace such a shell. Spin–orbit coupling is left out, though it is strong in the f shell of Ce. No sure result came of the search for a distortion that traps an electron at a charge of +1, so a lower state at a charge of 0 may have been missed."], "on DD-RSH-CAM": ["Our DFT code then relaxed the perfect cell and four of the defect's structures in DD-RSH-CAM, on the same lattice but without dispersion forces. The perfect cell's atoms moved by up to 0.02 Å, which gained 0.00 eV, and the defect's structures were given the same moves beforehand. The valence-band top and the gap of 0.47 eV are DD-RSH-CAM's by our DFT code for the crystal's own cell, whose atoms were relaxed likewise, but on a k-mesh and with its symmetry kept. That widened the gap by 0.01 eV. DD-RSH-CAM's share of exact exchange falls from 100% at short range to 3% at long range, which is the inverse of the crystal's electronic permittivity, and is half way between at 0.4 Å.", "At each structure's end our DFT code searched for a lower electronic state, with the net spin free. The atoms were held in that search, so it can miss a state that is lower only once they have moved. At a charge of +1 it found a state 0.76 eV lower, with a net moment of 2.0 μB, which isn't counted, since a carrier is in a band or a wide orbital there, which gains too much by exchange with itself in so small a cell. At a charge of −1 it found a state 1.79 eV lower, with a net moment of 2.0 μB, which isn't counted, since a carrier is in a band or a wide orbital there, which gains too much by exchange with itself in so small a cell.", "With r²SCAN+rVV10, VASP also relaxed the states that are stable or nearly so in a larger supercell, of 100 atoms whose images lie 15.1 Å apart, and corrected them likewise. That changed their energies by +0.11 eV at +1 and +0.08 eV at 0. In that cell they and the perfect crystal were last relaxed with four k-points in place of one, which by itself changed their energies by up to 0.02 eV. DD-RSH-CAM wasn't run in that cell, and its energies at those charges are given the same changes. Any other charge takes the change of the nearest one that was repeated.", "The defect is neutral at every Fermi level, with no level found in the gap. No positive state was found to be stable in the gap. No negative state was found to be stable in the gap.", "Counting from the valence-band top, the study from r²SCAN+rVV10's energies, in HSE06's gap of 0.6 eV, has no level in the gap.", "At a charge of 0, with one unpaired electron and 98% of the atoms' spin on one Ce, it has 6 Te at 3.21 Å, where Sb had 6 Te at 2.98 to 3.21 Å.", "The defect's own relaxation in DD-RSH-CAM gained 0.03 eV at +1, 0.01 eV at 0 and 0.07 eV at −1.", "Where Ce has a partly filled d or f shell, its levels are less sure, since its starting structures and spins come from semilocal functionals, and a hybrid too can misplace such a shell. Spin–orbit coupling is left out, though it is strong in the f shell of Ce. No sure result came of the search for a distortion that traps an electron at a charge of +1, so a lower state at a charge of 0 may have been missed."]}, "run_times": ["HSE06 single point, with a search for lower states, in our DFT code (50 atoms): 13 s on one H100.", "HSE06 relaxation, with a search for lower states, in our DFT code, 5 runs (50 atoms): 161 to 3,954 s each on 8 vCPUs (AMD EPYC, Intel Xeon).", "HSE06 band edges of the host in our DFT code (10 atoms): 12 s on 16 vCPUs (AMD EPYC).", "HSE06 relaxation of the host's own cell in our DFT code (10 atoms): 47 s on 8 vCPUs (AMD EPYC).", "HSE06 band edges of the host in our DFT code (10 atoms): 24 s on 8 vCPUs (AMD EPYC).", "DD-RSH-CAM single point, with a search for lower states, in our DFT code (50 atoms): 219 s on 8 vCPUs (AMD EPYC).", "DD-RSH-CAM relaxation, with a search for lower states, in our DFT code, 5 runs (50 atoms): 155 to 6,431 s each on 8 vCPUs (AMD EPYC, Intel Xeon).", "DD-RSH-CAM band edges of the host in our DFT code (10 atoms): 14 s on 16 vCPUs (AMD EPYC).", "DD-RSH-CAM relaxation of the host's own cell in our DFT code (10 atoms): 58 s on 8 vCPUs (AMD EPYC).", "DD-RSH-CAM band edges of the host in our DFT code (10 atoms): 74 s on 8 vCPUs (Intel Xeon).", "HSE06 single point of a reference in our DFT code, 2 runs (1 to 2 atoms): 15 to 18 s each on 8 vCPUs (AMD EPYC).", "r²SCAN+rVV10 single point, with a search for lower states, in our DFT code, 2 runs (50 atoms): 138 to 151 s each on 8 vCPUs (AMD EPYC, Intel Xeon).", "r²SCAN+rVV10 single point of a reference in our DFT code, 2 runs (1 to 2 atoms): 6 to 10 s each on 8 vCPUs (Intel Xeon)."]}